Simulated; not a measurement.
{"material": "amorphous C₅₄H₄₆ at 2.159 g/cm³", "family": "covalent amorphous films", "design": {"base": "C", "second": "H", "second_percent": 46, "third": null, "third_percent": 0, "fourth": null, "fourth_percent": 0, "packing": 92}, "nominal_atomic_percent": {"C": 54.0, "H": 46.0}, "method": "Learned potentials (NEPs) cooled 6 melts of about 148 atoms (starting temperature 4000 K) at 8.8 to 35 K/ps, at the design's density. Of several coolings of each, the amorphous one of lowest energy was annealed by the learned potential PET-MAD. The amorphous ones were 6 from NEP89. r²SCAN+rVV10 then relaxed each glass's atoms at 0 K. Springs hindered gas molecules from forming while it was hot, and where there is Si they also hinder any O from bonding to C or H. The density is an input. So fast a quench leaves far more dangling bonds than a real film has, and the composition may really crystallise or unmix. VASP then calculated the cells in r²SCAN+rVV10 at one k-point, without spin. A cell counts as relaxed if no force is over 0.15 eV/Å. A learned potential proposes how the ions follow a strain or a field, and directions in which it slides are pinned. That can leave one cell's modulus a fifth too high. The moduli are Voigt's averages, an upper bound. Neighbours are counted within 0.4 Å of the sum of their covalent radii but not across four-membered rings, and their means are over the atoms other than hydrogen. The mean bond length averages each kind of bond's median, and leaves out bonds to hydrogen. The formation energy is from the elements' crystals and molecules, whose runs had their own cutoff and k-meshes, with no correction. The electrons' responses are plain r²SCAN's. The spectrum is of independent electrons on a finer mesh, with the empty bands raised by HSE06's shift. The index is at 633 nm, from ε∞ in a finite field, with that spectrum's dispersion. A defect's absorption can pull a cell's index below √ε∞.", "check_against_measurements": {"summary": "Against measurements on deposited films, at their measured densities, this method's mean error, and its root-mean-square error in a change, were: Young's modulus 15% high and 31% (9 cases, and 4 with no value); index 31% high and 76% (10 cases, and 7 with no value); dielectric constant κ 4% low and 23% (13 cases, and 1 with no value). Over amorphous materials of all sorts, they were 1% high and 2% for 50 bond lengths, and 1% high and 13% for 53 coordination numbers. The index did no better than predicting no change. No formation energy or thermal conductivity was compared.", "properties": {"Young's modulus": {"bar": "missed, with an error in a change of 31%, against a bar of 22% and 143% for predicting no change", "least_change_taken_as_resolved": "37%"}, "dielectric constant κ": {"bar": "missed, with an error in a change of 23%, against a bar of 15% and 40% for predicting no change", "least_change_taken_as_resolved": "27%"}, "mean bond length": {"bar": "missed, with an error in a change of 2.7% among films, against a bar of 2% and 22% for predicting no change", "least_change_taken_as_resolved": "4%"}, "mean coordination number": {"bar": "missed, with an error in a change of 13% (15% among films), against a bar of 10% and 69% for predicting no change", "least_change_taken_as_resolved": "17%"}}, "failed": {"refractive index": "an error in a change of 76%, against a bar of 3.5% and 18% for predicting no change"}}, "caution": "Some of these results are doubtful; see the notes after them.", "density_g_per_cm3": {"mean": 2.159, "standard_error": 0.0, "cells": 6}, "youngs_modulus_gpa": {"mean": 240.886, "standard_error": 8.484, "cells": 6}, "mean_coordination": {"mean": 3.641, "standard_error": 0.02, "cells": 6}, "mean_bond_length_angstrom": {"mean": 1.491, "standard_error": 0.006, "cells": 6}, "formation_energy_ev_per_atom": {"mean": 0.165, "standard_error": 0.008, "cells": 6}, "pressure_gpa": {"mean": 21.295, "standard_error": 1.447, "cells": 6}, "reuss_lower_bound_on_youngs_modulus_gpa": 211.504, "neighbours": {"C": {"C": {"number": 2.789, "median_distance_angstrom": 1.491}, "H": {"number": 0.852, "median_distance_angstrom": 1.082}}, "H": {"C": {"number": 1.0, "median_distance_angstrom": 1.082}}}, "notes_on_the_results": {"remarks": ["Cell 1 gave no response to a field. Its ε∞ was very uneven or far too large, as a level in the gap can make it, and is left out.", "Cell 2 gave no response to a field. The electrons didn't reach self-consistency.", "Cell 3 gave no response to a field. Its gap in r²SCAN is under 0.25 eV, which is too narrow for a finite field.", "Cell 4 gave no response to a field. The electrons didn't reach self-consistency.", "The cells together hold free molecules, which a real film might lose: 1 C2H6.", "HSE06's highest filled and lowest empty levels at Γ, which may be a defect's, lie 1.77, 0.71, 0.44, 1.00 eV apart in the cells. It puts the six levels on each side of the gap 0.75 eV further apart, on average, than r²SCAN does."]}, "run_times": ["melt and quenches on learned NEPs in LAMMPS, and an anneal on PET-MAD-S 1.6, 6 runs (147 to 148 atoms): 5,894 to 9,495 s each on 4 vCPUs (AMD EPYC, Intel Xeon).", "r²SCAN+rVV10 relaxation in VASP, 6 runs (147 to 148 atoms): 418 to 875 s each on 16 vCPUs (AMD EPYC, Intel Xeon).", "r²SCAN response to a field in VASP (148 atoms): 528 s on 16 vCPUs (Intel Xeon).", "r²SCAN+rVV10 force constants in VASP (148 atoms): 460 s on 16 vCPUs (AMD EPYC).", "r²SCAN+rVV10 elastic constants in VASP, 6 runs (147 to 148 atoms): 495 to 913 s each on 16 vCPUs (AMD EPYC, Intel Xeon).", "HSE06 levels in VASP, 4 runs (147 to 148 atoms): 58 to 386 s each on 16 vCPUs (AMD EPYC).", "r²SCAN optical spectrum in VASP, 4 runs (147 to 148 atoms): 397 to 686 s each on 16 vCPUs (AMD EPYC, Intel Xeon).", "r²SCAN response to a field in VASP, with no result, 3 runs: 86 to 2,700 s each on 16 vCPUs (AMD EPYC, Intel Xeon)."]}